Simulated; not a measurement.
{"formula": "CaMnAs2", "space_group": "P4/nmm", "property": "altermagnetism and spin splitting", "method": {"name": "r²SCAN", "program": "dft", "known_error": "Its classing of a given order agreed with a second analysis for all 137 antiferromagnets in our tests, so it is as sure as the calculated order and structure."}, "notes": ["In the calculated order, spins are opposed in all of the Mn–Mn pairs at 2.81 Å and in none at 3.98 Å. The real crystal's pattern can be another.", "The remaining notes are on the crystal's structure and ground state.", "r²SCAN can give a metal moments that are too large, or that the real one lacks, and can choose the wrong order."], "structure": {"origin_choice": 2, "cell": {"a": 3.975, "c": 10.65}, "sites": [["Ca", "2c", 0.25, 0.25, 0.2813], ["Mn", "2a", 0.75, 0.25, 0], ["As", "2b", 0.75, 0.25, 0.5], ["As", "2c", 0.25, 0.25, 0.8528]], "relaxed_in": "r²SCAN", "starting_structure": "a calculated one from the Alexandria database"}, "values": {"is_altermagnet": false, "largest_spin_moment_within_a_sphere_μB": 3.81}, "ground_state": {"method": "r²SCAN", "program": "dft", "energy_above_hull_meV_per_atom": 25, "magnetic_order": "antiferromagnetic"}, "notes_on_the_results": {"notes": ["It isn't an altermagnet, since an inversion takes one spin's atoms to the other's, which makes the two spins' bands the same at every k-point. None of the orders that were searched is one."]}}